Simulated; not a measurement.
{"property": "XPS core-level shifts at a defect", "host": "silicon", "formula": "Si", "space_group": "Fd-3m", "defect": "an interstitial C next to an interstitial O", "symbol": "C_i–O_i(0)", "charge": 0, "series": ["Core-level shifts of C in silicon", "Core-level shifts of O in silicon", "Core-level shifts of the host's atoms around an interstitial guest next to an interstitial O in silicon"], "method": "Every value is calculated by DFT, and not measured, in the plane-wave PAW program VASP 6.6.1. The cell has 216 sites, on a lattice from r²SCAN in our DFT code, with one mean-value k-point, a cutoff of 410 eV and the PAW files C, O and Si_GW. The start is the lowest state of this charge in an earlier search of many sites, shapes and spins, in r²SCAN and HSE06. Its relaxation is in the meta-GGA r²SCAN, as a closed shell. That state's bonds, charges and core levels are used to choose at most three atoms, within 5.5 Å of the defect. On that structure, r²SCAN, the screened hybrid HSE06 and the GGA PBEsol give each one's binding energy as the difference of two total energies (ΔSCF), without and with a whole core hole. Its electron leaves the cell, the valence electrons relax, and the atoms and the other core electrons are held. The hole has no spin, and there is no spin–orbit coupling. Such an energy holds a constant of the PAW file, so only its shift is given, from a reference in the same supercell. Our own code aligns each cell with the perfect one by its far atoms' core levels, and takes out the potential of a charged defect's images, as Kumagai and Oba's point charges (Phys. Rev. B 89, 195205) in the crystal's calculated static permittivity. The warm-ups start from neutral atoms' density, which in a charged cell draws a harmless warning from VASP's mixer (BRMIX).", "definitions": "A positive shift is to a higher binding energy. It's that between two peaks of one sample, with one Fermi level, in the limit of few defects. A defect that moves the Fermi level also moves all the peaks together, which isn't counted. A charged defect's own potential is counted, with no screening by free carriers or by a nearby defect of the other sign. The initial-state part is from the Kohn–Sham core level in the ground state, and the screening part is the rest, which is negative where the electrons screen the hole better than at the reference. The final state is the one that an SCF with a closed shell reached, and there are no satellites, widths or intensities. Few atoms lie beside a dilute defect, so a shift doesn't show that its peak could be seen. A small v is a vacancy.", "lab_check": "This method missed its lab check, whose mark was a mean miss of 25%. On 36 shifts of a host's atom with one or two known bonds changed, r²SCAN's mean miss was 0.63 eV, or 56% of the measured shifts' mean size (59% in HSE06 and 52% in PBEsol). Of the 34 that were measured at 0.3 eV or more, it gave 33 the right sign and 1 almost no shift, but it gave the smaller shift of Si–H in silicon the wrong sign. All are lines of O, C, Si, Ge or As, so no metal's line was checked, and none was measured at a lone defect in a bulk crystal. They are of the same bond at a surface, at an interface or in a film, where its strain, screening and charge differ. Our shift was too large in 13 of the 14 where our defect was charged (mostly O–H), and too small in 15 of the 22 where it was neutral. On 6 shifts between two forms of a guest, mostly in heavily doped or implanted samples, r²SCAN's mean miss was 2.55 eV (89%), with every sign right. Most of that miss is from two shifts in SiO₂ between forms of opposite charge, which it made about 2.5 times too large.", "known_error": "In our tests in r²SCAN, a cell about twice as large moved 35 shifts at 16 charged defects by a mean 0.02 eV (1.5% of their mean size) and at most 0.08, and 12 shifts at 6 neutral ones by a mean 0.04 eV (6%) and at most 0.15, at a deep defect in silicon. A cutoff of 600 eV with harder PAW files for the light elements moved 20 shifts by a mean 0.01 eV (0.7%). Like atoms' core levels in the perfect cells differ by up to 0.04 eV, and mostly by under 0.01, so a shift of under 0.1 eV means little. Searching 61 defects again, with three times the random moves, found a lower state at 7 of their 183 stable charges (4%).", "notes": ["With one k-point, atoms that should be alike beside a deep defect in silicon can differ in their places and shifts, and the most shifted of them is the one given. ", "In our tests on a few gas molecules, the frozen core of this PAW file for Si made Si 2p shifts about 10% larger than all-electron ΔSCF's in PySCF with bonds to F or Cl, and about 20% with bonds to O."], "lines": [{"line": "C 1s", "atom": "C1", "which": "the defect's own C", "neighbours_in_r²SCAN": "3 Si at 1.76 to 1.78 Å", "against": "the line of C_Si(0) in the same crystal", "shift_eV": {"r²SCAN": -2.73, "HSE06": -2.86, "PBEsol": -2.51}, "agreement_between_methods": "The three methods agree on the sign. They span 0.35 eV, or 13% of their mean size.", "parts_in_r²SCAN_eV": {"initial_state": -2.84, "screening": 0.11}, "alignment_and_images_included_in_r²SCAN_eV": 0.06, "reference_sites_in_r²SCAN": [{"neighbours": "4 Si at 2.01 to 2.02 Å"}]}, {"line": "O 1s", "atom": "O2", "which": "the defect's own O", "neighbours_in_r²SCAN": "3 Si at 1.75 to 1.86 Å", "against": "the line of O_i(0) in the same crystal", "shift_eV": {"r²SCAN": 1.47, "HSE06": 1.51, "PBEsol": 1.4}, "agreement_between_methods": "The three methods agree on the sign. They span 0.11 eV, or 8% of their mean size.", "parts_in_r²SCAN_eV": {"initial_state": 1.77, "screening": -0.3}, "alignment_and_images_included_in_r²SCAN_eV": 0.02, "reference_sites_in_r²SCAN": [{"neighbours": "2 Si at 1.61 Å"}]}, {"line": "Si 2p", "atom": "Si4", "which": "the Si whose bonds the defect changes most, or one of several such, which is on or near a site of its own, 1.8 Å from the nearest part of the defect", "neighbours_in_r²SCAN": "1 C at 1.76 Å, 1 O at 1.86 Å and 3 Si at 2.31 to 2.54 Å", "against": "the line of Si in the perfect crystal", "shift_eV": {"r²SCAN": 0.9, "HSE06": 0.88, "PBEsol": 0.79}, "agreement_between_methods": "The three methods agree on the sign. They span 0.11 eV, or 13% of their mean size.", "parts_in_r²SCAN_eV": {"initial_state": 0.54, "screening": 0.36}, "alignment_and_images_included_in_r²SCAN_eV": 0.03, "reference_sites_in_r²SCAN": [{"neighbours": "4 Si at 2.36 Å"}]}], "structure_in_r²SCAN": {"shape": "One C lies between the sites, with 3 Si at 1.76 to 1.78 Å. One O lies between the sites, with 3 Si at 1.75 to 1.86 Å. Those two atoms are 2.53 Å apart. Of the host's other atoms, these have drawn apart: Si–Si from 2.36 to 3.16 Å and Si–Si from 2.36 to 3.20 Å.", "largest_force_eV_per_Å": 0.02, "triplet_above_the_closed_shell_at_this_structure_and_k_point_eV": 0.71, "nearest_and_most_shifted_atoms": {"columns": "atom, x, y and z (Å from the defect's middle), and initial-state shift (eV; C 1s, O 1s and Si 2p) from its own site in the perfect crystal, or for one of the defect's own atoms from its reference", "rows": ["C1 0.834 0.833 0.459 -2.84", "O2 -0.834 -0.833 -0.459 +1.77", "Si3 -2.017 -2.014 -0.958 +1.02", "Si4 0.380 0.382 -1.178 +0.54", "Si5 -0.321 -0.319 1.164 +0.50", "Si6 2.045 2.048 0.930 -0.32", "Si7 3.489 0.702 2.149 -0.28", "Si8 -0.663 -3.479 -2.164 -0.02", "Si9 0.698 3.492 2.148 -0.28", "Si10 -3.482 -0.660 -2.163 -0.02", "Si11 0.734 -2.100 2.181 -0.23", "Si12 -2.104 0.737 2.180 -0.23", "Si13 2.045 -0.810 -2.249 -0.19", "Si14 -0.812 2.047 -2.247 -0.19", "Si15 2.100 -0.678 3.474 -0.06", "Si16 -0.682 2.103 3.473 -0.06", "Si17 -3.291 -3.287 0.649 +0.28"]}, "references": {"C_Si(0)": "One C lies on a 4-fold site of Si, with 4 Si at 2.01 to 2.02 Å.", "O_i(0)": "One O lies between the sites, with 2 Si at 1.61 Å. Of the host's other atoms, these have drawn apart: Si–Si from 2.36 to 3.21 Å."}, "primitive_cell_Å": ["0.0000 2.7221 -2.7221", "-2.7221 -2.7221 0.0000", "0.0000 2.7221 2.7221"], "supercell_matrix": [[-3, -6, -3], [-3, 0, 3], [-3, 0, -3]], "nearest_image_Å": 16.3}, "run_times": ["r²SCAN relaxation in VASP, with core levels and a triplet's single point (218 atoms): 2,640 s on 16 vCPUs (Intel Xeon).", "r²SCAN relaxation of the perfect cell in VASP, with core levels and Bader charges (216 atoms): 645 s on 16 vCPUs (AMD EPYC).", "r²SCAN relaxation in VASP, with core levels, a triplet's single point and Bader charges, 2 runs (216 to 217 atoms): 1,351 to 2,161 s each on 16 vCPUs (AMD EPYC).", "r²SCAN single point in VASP, and its Bader charges in critic2 (216 atoms): 600 s on 16 vCPUs (AMD EPYC).", "r²SCAN single points without a core hole and with each, in VASP, from a semilocal warm-up, 4 runs (216 to 218 atoms): 970 to 2,534 s each on 16 vCPUs (AMD EPYC).", "HSE06 single point without a core hole, in VASP, from a semilocal warm-up, 4 runs (216 to 218 atoms): 1,360 to 1,784 s each on 16 vCPUs (AMD EPYC).", "HSE06 single point with a core hole, in VASP, from a semilocal warm-up, 6 runs (216 to 218 atoms): 1,311 to 2,627 s each on 16 vCPUs (AMD EPYC).", "PBEsol single points without a core hole and with each, in VASP, from a semilocal warm-up, 4 runs (216 to 218 atoms): 415 to 2,217 s each on 16 vCPUs (AMD EPYC).", "PBEsol single point without a core hole, in VASP, from a semilocal warm-up (216 atoms): 205 s on 16 vCPUs (AMD EPYC)."]}